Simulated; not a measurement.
{"material": "P6₃/mmc Re(0001) on Pm-3m MgAu(111)", "family": "joints between two conductors", "design": {"substrate": "MgAu", "film": "Re", "fit": 1}, "method": "One abrupt interface between two stoichiometric slabs in vacuum, at 0 K, with the film strained to the substrate. Indices are on the axes of each space group's standard setting. Each crystal was relaxed beforehand in r²SCAN+rVV10 in VASP. The learned potential PET-MAD ranked its faces and endings, and with D3 chose the arrangement, and but for magnetic metals and some other magnets set the film's thinning and inner displacements and each slab's far face, which DFT holds as they are. r²SCAN+rVV10 in our DFT code (PAW, 480 eV, dipole correction) relaxed up to 6 Å on each side of the interface, and the same atoms of each slab alone, for up to three pairs of endings. The values are those of the pair with the highest work of separation less the cost of its two cuts, which is the potential's less what the bare slabs gain in DFT.", "check_against_measurements": {"summary": "The works were compared with published values for 30 pairs. The 6 pairs of solid elements, whose values rest on estimated surface energies, were 0.27 J/m² off (root mean square), but the 24 of a metal on a carbide, nitride or boride, mostly measured as liquid drops and then raised by 28% (the median by which the solid metals' calculated surface energies exceed their liquids' measured surface tensions), were 1.3 J/m² too high on average, and their differences hardly beat predicting none (1.15 against 1.26 J/m²). The work functions of 41 faces, nearly all of elements, were 0.31 eV off, and 0.11 eV too low on average. Works between other compounds, and the distance, are unchecked. About a fifth of the library was added after this comparison: most of its magnets, ordered alloys and semimetals, every crystal of over 24 atoms, and those with Pr, Nd or a noble gas.", "properties": {"work of separation": {"bar": "missed, with an error in a change of 1.18 J/m², against a bar of 0.45 and 1.44 for predicting no change", "least_change_taken_as_resolved": "1.45 J/m²"}, "contact potential": {"bar": "missed, with an error in a change of 0.41 eV, against a bar of 0.30 and 0.82 for predicting no change", "least_change_taken_as_resolved": "0.45 eV"}}}, "warnings": ["Nothing tests how far the two crystals would react in time, or whether this interface could be grown. Other faces, endings or oxygen contents can give very different values."], "substrate": {"formula": "MgAu", "space_group": "Pm-3m", "lattice_lengths_A": [3.253, 3.253, 3.253], "face": "(111)", "cells_in_the_ending": 1, "outer_planes_before_relaxing": "Au, Mg at 0.9 Å, Au at 1.9 Å, Mg at 2.8 Å", "on_the_relaxed_bare_face": "each element's outermost atom lies at a depth of 0.0 Å for Au and 0.5 Å for Mg", "bare_work_function_eV": 4.39}, "film": {"formula": "Re", "space_group": "P6_3/mmc", "lattice_lengths_A": [2.751, 2.751, 4.448], "face": "(0001)", "cells_in_the_ending": 1, "outer_planes_before_relaxing": "Re, Re at 2.2 Å", "note": "The lattice lengths are the unstrained crystal's, and the bare levels the strained film's.", "bare_work_function_eV": 5.25}, "fit": "3 cells of Re(0001) on 1 of MgAu(111), with [01-10] along [10-1], in 18.3 Å² and 32 atoms; the film is strained by −3.4% and −3.4% in the plane and +1.8% along its normal", "values": {"work_of_separation_J_per_m2": 2.71, "shortest_distance_across_A": 2.79, "contact_potential_eV": 0.87}, "standard_errors": {}, "definitions": {"work_of_separation_J_per_m2": "The energy to part the interface into two relaxed slabs, with the film still strained.", "shortest_distance_across_A": "The shortest distance between an atom of the substrate and one of the film.", "contact_potential_eV": "The film's work function less the substrate's, on the bare faces that join."}, "search": ["the learned potential PET-MAD, with D3's dispersion, relaxed 32 placings of 2 pairs of endings, and has a work of separation of 3.01 J/m² for this one", "MgAu ends, before relaxing and in one cell of its face, in Au, Mg at 0.9 Å, Au at 1.9 Å, Mg at 2.8 Å", "Re ends, before relaxing and in one cell of its face, in Re, Re at 2.2 Å"], "other_endings": ["in the same DFT with MgAu ending in Mg, Au at 0.9 Å, Mg at 1.9 Å, Au at 2.8 Å, which ranks 0.30 J/m² behind: contact potential +1.73 eV and work of separation 2.42 J/m², with a bare work function of 3.52 eV for MgAu and Re–Mg nearest across (its joined cell's furthest atom, of Au, moved 0.37 Å)"], "bonding": "shortest distance across 2.79 Å (Re–Au, the film's atom first); contacts within 1.17 times their covalent radii and 0.7 Å of both atoms' shortest: Re–Au 16.4 per nm² at 2.79–2.80 Å, Re–Mg 16.4 per nm² at 3.15–3.16 Å", "structure": {"cell_A": [[4.601, 0.0, 0.0], [-2.3, 3.984, 0.0], [0.0, 0.0, 38.4]], "symbols": "Mg Au Mg Au Mg Au Mg Au Mg Au Mg Au Mg Au Re Re Re Re Re Re Re Re Re Re Re Re Re Re Re Re Re Re", "substrate_atoms": 14, "positions_from_the_learned_potential_A": [[-0.0, 2.66, 6.52], [2.3, 1.33, 7.38], [2.3, 3.98, 8.27], [-0.0, 2.65, 9.31], [2.3, 1.33, 10.19], [2.3, 3.98, 11.12], [0.0, 2.66, 12.09], [2.3, 1.33, 13.02], [-0.0, 0.0, 13.98], [-0.0, 2.66, 14.94], [2.3, 1.33, 15.75], [4.59, 0.01, 16.79], [-0.01, 2.66, 17.97], [2.29, 1.33, 18.34], [4.6, 0.0, 31.88], [3.83, 1.33, 29.67], [4.6, 0.0, 27.4], [3.83, 1.33, 25.14], [4.6, 0.0, 22.88], [-0.76, 1.33, 20.65], [2.29, 1.33, 31.88], [1.53, 2.66, 29.67], [2.3, 1.33, 27.4], [1.53, 2.66, 25.14], [2.3, 1.33, 22.83], [1.52, 2.67, 20.65], [-0.01, 2.66, 31.88], [1.53, 0.0, 29.67], [-0.0, 2.66, 27.4], [1.53, 0.01, 25.14], [-0.01, 2.66, 22.87], [-0.78, 3.98, 20.65]], "relaxed_positions_A": [[-0.0, 2.66, 6.52], [2.3, 1.33, 7.38], [2.3, 3.98, 8.27], [-0.0, 2.65, 9.31], [2.3, 1.33, 10.19], [2.3, 3.98, 11.12], [0.0, 2.66, 12.09], [2.3, 1.33, 13.02], [0.01, -0.01, 13.98], [0.03, 2.64, 14.93], [2.31, 1.33, 15.74], [4.59, 0.02, 16.82], [-0.0, 2.67, 17.93], [2.29, 1.35, 18.36], [4.58, -0.0, 31.9], [3.82, 1.33, 29.69], [4.58, 0.0, 27.42], [3.82, 1.34, 25.18], [4.59, 0.01, 22.88], [-0.76, 1.33, 20.69], [2.28, 1.33, 31.9], [1.51, 2.66, 29.69], [2.28, 1.33, 27.42], [1.52, 2.66, 25.18], [2.28, 1.34, 22.81], [1.52, 2.68, 20.68], [-0.02, 2.66, 31.9], [1.51, 0.0, 29.69], [-0.02, 2.66, 27.42], [1.52, 0.01, 25.19], [-0.01, 2.67, 22.86], [-0.8, 3.99, 20.68]], "largest_force_eV_per_A": 0.022}, "run_times": ["structure search with the learned potential PET-MAD and D3 (32 atoms): 77 s on 16 vCPUs (AMD EPYC).", "r²SCAN+rVV10 relaxation of a slab in our DFT code, 5 runs (14 to 32 atoms): 23 to 123 s each on 16 vCPUs (AMD EPYC, Intel Xeon).", "r²SCAN+rVV10 single point of a slab in our DFT code, 5 runs (14 to 32 atoms): 15 to 73 s each on 16 vCPUs (AMD EPYC, Intel Xeon)."]}